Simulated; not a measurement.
{"property": "capture of carriers at a defect's level", "host": "4H-SiC", "formula": "SiC", "space_group": "P6_3mc", "defect": "O on a site of C next to Ti on a site of Si", "symbol": "O_C–Ti_Si", "level": "(+2/+1)", "lies_on": "the hexagonal site of C and the quasi-cubic site of Si", "series": ["Capture at the levels of O_C–Ti_Si in 4H-SiC", "Capture at the (+2/+1) level of O_C in 4H-SiC, alone and with a neighbouring defect", "Capture at the (+2/+1) level of Ti_Si in 4H-SiC, alone and with a neighbouring defect"], "method": "Every value is calculated by DFT, and not measured, in our plane-wave PAW DFT code. Each is under its method's name: the screened hybrid HSE06; DD-r²SCAN, which is r²SCAN with a share of 1/ε∞ = 0.151 of unscreened exact exchange; the middle-range hybrid HISS; or plain r²SCAN, whose gap is too narrow. The cell has 160 sites, on r²SCAN's lattice, with a shifted 2×2×2 k-mesh and smooth cutoffs centred on 510 eV (HSE06 and HISS) and 540 eV (DD-r²SCAN and r²SCAN). Each charge's start came from a search of many sites, shapes and spins in r²SCAN and HSE06, on an earlier build. HSE06 relaxed those starts. To find two states that a downhill path joins, one charge's structure is then given the other charge and relaxed. Each method relaxed both states at those spins, and followed each along the line through the minima, with closed shells kept unpolarised. Lower electronic states were searched for at both minima's structures, and not at the other points. The points take a looser SCF tolerance than the default, which moved a test's energy by under 0.2 meV. Where the carrier leaves its orbital on the defect, the difference of the two curves is extended as a straight line. Levels have Kumagai and Oba's correction (Phys. Rev. B 89, 195205), and count from that method's own band edges. The ions beyond the cell are added, as a second vibration that a point charge displaces, to the relaxation energies, Huang–Rhys factors, light, barriers and cross-sections. Cross-sections follow Alkauskas, Yan and Van de Walle (Phys. Rev. B 90, 075202), on each method's anharmonic curves. All take HSE06's electron–phonon coupling with the bands within 26 meV of the edge, uncorrected for the cell's charge, and a point charge's Sommerfeld factor at HSE06's harmonic mean mass. That analysis is by our own code. There is no spin–orbit coupling, dispersion term, vibrational entropy or narrowing of the gap by vibrations.", "lab_check": {"result": "This kind missed most of the marks that were set before it was compared with measurements. Only its levels passed. The figures are HSE06's, mostly for Si, Ge and GaN, and no gate oxide or silicon nitride was checked.", "levels": "Passed in HSE06 and DD-r²SCAN, and missed in the other two. 55 of 57 were found, and missed by 0.13 eV on average (10% of the gap), and by up to 0.67. DD-r²SCAN's missed by 0.13, HISS's by 0.18 and r²SCAN's by 0.28. Differences within a host missed by 0.14 eV, which is 90% of their mean size, though those over 0.2 eV had the right sign in 93% of pairs. The only three in oxides (Ga₂O₃ and ZnO) were all about 0.4 eV too shallow (34 to 71% of their depth). HSE06's gaps of GaN and AlN are 8% too narrow, and the other hybrids' 5 to 16% too wide. Oxides' gaps may be further off.", "relaxation_energies": "Missed. 20 were too large by 0.17 eV on average (53% of the measured mean), as an offset and not a factor, and the other hybrids' were larger still. In GaN about 0.07 eV of that comes from how the measured ones are defined. Changes within a host were good to 28%, and those over 0.1 eV had the right sign in 96% of pairs. Ten phonon energies were 37% too low, largely as they leave out the ions beyond the cell.", "light": "Missed. All 16 energies were too low, by 0.45 eV on average (17%; DD-r²SCAN's missed by 12% and HISS's by 11%) and by up to 1.3 in ZnO, though changes over 0.2 eV within a host all had the right sign. Ten widths in GaN were within 11% on average, but their order was unreliable.", "cross_sections": "Missed badly. 30 of 44 got a value. The 16 that release under three times their relaxation energy were off by a median factor of 10, and by up to 10⁵. The other 14 were off by a median factor of about 6,000, and by up to 10¹⁰ or more, nearly all too low, as were all 7 at attractive centres.", "barriers": "Missed. The cross-sections' own had a value for only 11, which missed by 0.02 eV on average, or as much as their size. Of the 16 classical barriers on the curves, 8 were under 0.1 eV, and the rest were 0.12 to 2.3 eV. So a high barrier or a small cross-section here doesn't show that the real capture is slow."}, "known_error": "A random sample, of 69 levels of 25 defects, was repeated in HSE06 in a cell about twice as large, at one k-point. In gaps over 2 eV the levels moved by 0.3% of the gap on average, the relaxation energies by 1.5% of their mean and the barriers by 5% of theirs. In narrower gaps those were 1.3%, 7% and 27%, the last mostly in a few cases. Cross-sections typically moved under twofold, but at worst by over 10⁵ (in Ge). By the later, fuller set of those repeats, about one in nine distances between the minima, and one in seven Huang–Rhys factors, moved by 10% or more. Searching 26 crossings in all coordinates changed their barriers by about 20% of their mean, and lowered 5 by over 0.1 eV. In a small cell, VASP's HSE06 repeated 172 sums of the two relaxation energies to 0.3% of their mean in the wider gaps, and to 0.5% in the narrower. In one more it ended in another electronic state, and was 55% higher. A barrier that rests on an extended curve is rough. Searching 61 defects again, with three times the random moves, found a lower state at 7 of their 183 stable charges (4%).", "definitions": "Q is the mass-weighted distance along the straight line from the higher charge's minimum (x = 0) to the lower's (x = 1). A charge's relaxation energy is its energy at the other's structure above its own minimum. Its phonon energy is from the cell's curvature along Q about that minimum, and its Huang–Rhys factor counts the phonons in its relaxation. A barrier on the curves is the least classical energy at which the two states meet, with the carrier at its band's edge. Tunnelling or a crossing off the line can make a real activation energy far lower, and a repulsive centre's field adds to it. Marcus's is (released − λ)²/4λ, for the mean relaxation energy λ, where the two are within twofold. A capture is inverted if it releases more than the final charge's relaxation energy. Light's energies are vertical ones, between the level and that band's edge. They're given where they lie in the gap and both charges keep the carrier on the defect, and don't show that it glows. A width is at half height, for a Gaussian. It takes one vibration along the line for all those in the cell, and so is narrower than they would give wherever soft and stiff ones both take part. A cross-section is for direct capture by many phonons alone, into one final structure, and is the coefficient over √(3kT/m), with the density-of-states mass. It leaves out capture through excited or hydrogen-like states, other vibrations, Auger capture and light, so a real one can be far larger. The carrier is taken to be in its band, though many oxides trap holes by themselves. A host's atom between the sites, with an empty site beside it, has sometimes just swung aside by about 1 Å, with its bonds whole. A small v is a vacancy.", "band_gap_eV": {"HSE06": 3.14, "DD-r²SCAN": 3.5, "HISS": 3.68, "r²SCAN": 2.61}, "level_above_valence_band_eV": {"HSE06": 1.57, "DD-r²SCAN": 1.69, "HISS": 1.58, "r²SCAN": 1.36}, "distance_between_the_minima_u½Å": {"HSE06": 1.16, "DD-r²SCAN": 1.18, "HISS": 1.08, "r²SCAN": 1.25}, "longest_move_of_an_atom_Å": {"HSE06": 0.12, "DD-r²SCAN": 0.13, "HISS": 0.1, "r²SCAN": 0.14}, "part_of_each_relaxation_energy_from_ions_beyond_the_cell_eV": 0.09, "states": [{"charge": 2, "net_spin_μB": 0, "structure_in_HSE06": "One O lies on a 4-fold site of C, with 3 Si at 1.95 to 1.97 Å and 1 Ti at 2.04 Å. One Ti lies on a 4-fold site of Si, with 3 C at 1.97 to 2.00 Å and 1 O at 2.04 Å. Those two atoms are 2.04 Å apart.", "relaxation_energy_eV": {"HSE06": 0.47, "DD-r²SCAN": 0.48, "HISS": 0.52, "r²SCAN": 0.44}, "phonon_energy_meV": {"HSE06": 51, "DD-r²SCAN": 50, "HISS": 57, "r²SCAN": 45}, "Huang_Rhys_factor": {"HSE06": 8.3, "DD-r²SCAN": 8.6, "HISS": 8.2, "r²SCAN": 8.5}}, {"charge": 1, "net_spin_μB": 1, "structure_in_HSE06": "One O lies 0.30 Å from a 4-fold site of C, with 3 Si at 1.91 to 1.92 Å and 1 Ti at 2.12 Å. One Ti lies on a 4-fold site of Si, with 3 C at 2.01 to 2.13 Å and 1 O at 2.12 Å. Those two atoms are 2.12 Å apart.", "relaxation_energy_eV": {"HSE06": 0.47, "DD-r²SCAN": 0.48, "HISS": 0.52, "r²SCAN": 0.43}, "phonon_energy_meV": {"HSE06": 49, "DD-r²SCAN": 48, "HISS": 55, "r²SCAN": 43}, "Huang_Rhys_factor": {"HSE06": 8.6, "DD-r²SCAN": 8.9, "HISS": 8.6, "r²SCAN": 8.7}}], "electron_capture": {"reaction": "O_C–Ti_Si(+2) + e⁻ → O_C–Ti_Si(+1)", "centre": "attractive", "energy_released_eV": {"HSE06": 1.57, "DD-r²SCAN": 1.81, "HISS": 2.11, "r²SCAN": 1.24}, "barrier_rests_on_an_extended_curve_in": "HSE06, DD-r²SCAN, HISS and r²SCAN", "barrier_on_the_curves_eV": {"HSE06": 0.75, "DD-r²SCAN": 1.05, "HISS": 1.32, "r²SCAN": 0.45}, "Marcus's_barrier_eV": {"HSE06": 0.64, "DD-r²SCAN": 0.92, "HISS": 1.2, "r²SCAN": 0.38}, "emitted_light_eV": {"HSE06": 1.1, "DD-r²SCAN": 1.33, "HISS": 1.58, "r²SCAN": 0.82}, "its_width_at_0_K_eV": {"HSE06": 0.4, "DD-r²SCAN": 0.4, "HISS": 0.44, "r²SCAN": 0.37}, "absorbed_light_that_frees_the_carrier_eV": {"HSE06": 2.05, "DD-r²SCAN": 2.29, "HISS": 2.62, "r²SCAN": 1.68}, "doubts_on_the_cross_section": "In HSE06 the capture releases over three times its relaxation energy, where one vibration gives far too little, and other routes usually take over. An attractive centre often captures much faster through its hydrogen-like states.", "direct_multiphonon_cross_section_at_300_K_cm²": {"HSE06": 9.1e-20, "DD-r²SCAN": 2.5e-21, "HISS": 1.4e-22, "r²SCAN": 4.2e-18}, "its_range_among_the_hybrids_in_decades": 2.8, "in_HSE06": {"coupling_eV_per_u½Å": 0.0087, "coupling_taken_at": "O_C–Ti_Si(+1)", "Sommerfeld_factor_at_300_K": 19.0, "coefficient_at_300_K_cm³_per_s": 1.8e-12, "cross_section_cm²": {"150 K": 8e-20, "450 K": 1.8e-19}, "its_activation_energy_near_300_K_eV": 0.03}}, "hole_capture": {"reaction": "O_C–Ti_Si(+1) + h⁺ → O_C–Ti_Si(+2)", "centre": "repulsive", "energy_released_eV": {"HSE06": 1.57, "DD-r²SCAN": 1.69, "HISS": 1.58, "r²SCAN": 1.36}, "barrier_on_the_curves_eV": {"HSE06": 0.74, "DD-r²SCAN": 0.92, "HISS": 0.62, "r²SCAN": 0.56}, "Marcus's_barrier_eV": {"HSE06": 0.63, "DD-r²SCAN": 0.76, "HISS": 0.53, "r²SCAN": 0.5}, "emitted_light_eV": {"HSE06": 1.09, "DD-r²SCAN": 1.21, "HISS": 1.06, "r²SCAN": 0.92}, "its_width_at_0_K_eV": {"HSE06": 0.4, "DD-r²SCAN": 0.4, "HISS": 0.43, "r²SCAN": 0.37}, "absorbed_light_that_frees_the_carrier_eV": {"HSE06": 2.04, "DD-r²SCAN": 2.17, "HISS": 2.1, "r²SCAN": 1.79}, "doubts_on_the_cross_section": "In HSE06 the capture releases over three times its relaxation energy, where one vibration gives far too little, and other routes usually take over. The coupling along the line is very weak, as it is where symmetry forbids it, so other vibrations, or a band just past the edge, may carry the capture.", "direct_multiphonon_cross_section_at_300_K_cm²": {"HSE06": 5.7e-24, "DD-r²SCAN": "under 1e-24", "HISS": 1.9e-23, "r²SCAN": 5.3e-23}, "in_HSE06": {"coupling_eV_per_u½Å": 0.0036, "coupling_taken_at": "O_C–Ti_Si(+2)", "Sommerfeld_factor_at_300_K": 0.0028, "coefficient_at_300_K_cm³_per_s": 5.2e-17, "cross_section_cm²": {"150 K": "under 1e-24", "450 K": 3.9e-23}, "its_activation_energy_near_300_K_eV": 0.11}}, "agreement_between_methods": {"the_level_lies": {"in the gap's lower half": "HSE06, DD-r²SCAN and HISS", "in the gap's upper half": "r²SCAN"}, "the_lower_barrier_on_the_curves_is": {"neither, within 0.05 eV or both too high": "HSE06", "the hole's": "DD-r²SCAN and HISS", "the electron's": "r²SCAN"}, "the_electron's_capture_is": {"inverted": "HSE06, DD-r²SCAN, HISS and r²SCAN"}, "the_hole's_capture_is": {"inverted": "HSE06, DD-r²SCAN, HISS and r²SCAN"}, "range_of_λ_among_the_hybrids_as_percent_of_its_mean": 10}, "atoms_in_HSE06": {"orbital_that_takes_the_carrier": "By Löwdin's projections at x = 0.5 and one k-point, which can make like atoms differ, it has 83% on Ti1 (mostly d), and 1% on the half of the atoms that is furthest from the defect.", "bonds_and_near_distances_that_change_most_Å_from_+2_to_+1": ["C4–Ti1 2.986 → 2.842", "C3–Ti1 2.001 → 2.133", "O1–Ti1 2.036 → 2.124", "Si3–O1 1.970 → 1.920", "Si1–O1 1.952 → 1.908", "Si2–O1 1.953 → 1.909"], "columns": "atom | place at x = 0, in Å from the defect's middle | move to x = 1, in Å | moments at x = 0 and 1, in μB | Bader charges likewise", "nearest_atoms": ["O1 | 0.84 0.49 -0.30 | 0.07 0.04 -0.02 | 0.00 0.03 | -1.65 -1.70", "Ti1 | -0.84 -0.49 0.30 | -0.04 -0.02 -0.12 | 0.00 0.81 | 1.91 1.70", "Si1 | 0.69 2.29 0.42 | 0.01 -0.02 0.00 | 0.00 0.01 | 2.89 2.90", "Si2 | 2.33 -0.55 0.42 | -0.02 0.02 0.00 | 0.00 0.01 | 2.89 2.90", "C1 | -2.50 0.41 -0.25 | -0.07 0.06 -0.02 | 0.00 0.00 | -2.56 -2.69", "C2 | -0.90 -2.37 -0.25 | 0.02 -0.09 -0.02 | 0.00 0.00 | -2.56 -2.69", "Si3 | 0.70 0.41 -2.27 | 0.01 0.00 0.03 | 0.00 0.01 | 2.88 2.89", "C3 | -0.89 -0.51 2.30 | 0.00 0.00 0.02 | 0.00 0.02 | -2.58 -2.71", "C4 | -0.86 -0.50 -2.68 | 0.00 0.00 0.03 | 0.00 0.01 | -2.84 -2.83"]}, "curves_in_HSE06": {"columns": "x | Q in u½Å | the cell's energy in eV above its own minimum, of O_C–Ti_Si(+2) | of O_C–Ti_Si(+1). Brackets mark a point that the curve leaves out, as one charge's electrons are changing their state there or before it, and a dash one that wasn't obtained.", "points": ["-2.31 | -2.67 | 2.620 | –", "-1.74 | -2.01 | 1.418 | –", "-1.17 | -1.35 | 0.616 | –", "-0.59 | -0.68 | 0.150 | (0.927)", "0.00 | 0.00 | 0.000 | 0.381", "0.25 | 0.29 | 0.025 | 0.215", "0.50 | 0.58 | 0.100 | 0.095", "0.75 | 0.87 | 0.221 | 0.024", "1.00 | 1.16 | 0.386 | 0.000", "1.61 | 1.86 | 0.960 | 0.137", "2.27 | 2.63 | 1.845 | 0.594", "2.97 | 3.43 | 3.019 | 1.394", "3.70 | 4.28 | 4.524 | 2.594"]}, "repeats": {"HSE06_in_96_sites_at_one_k_point": {"level_above_valence_band_eV": 1.51, "distance_u½Å": 1.18, "relaxation_energies_eV": [0.48, 0.46], "barriers_eV": {"hole": 0.65}, "sum_of_that_cell's_own_two_relaxation_energies_at_those_structures_eV": {"HSE06 in our DFT code": 0.726, "HSE06 in VASP 6.6.1, at 600 eV": 0.746, "the RPA on HSE06's orbitals, in our DFT code, for which one k-point is rough, above all in a narrow gap": 0.712}}, "HSE06_in_320_sites_at_one_k_point": {"level_above_valence_band_eV": 1.56, "distance_u½Å": 1.2, "relaxation_energies_eV": [0.48, 0.47], "barriers_eV": {"hole": 0.72}, "cross_sections_at_300_K_cm²": {"electron": 1.8e-19, "hole": 6.5e-24}}}, "host_crystal": {"primitive_cell_Å": ["3.0779 0.0000 0.0000", "-1.5390 2.6655 0.0000", "0.0000 0.0000 10.0772"], "supercell_matrix": [[0, 4, 0], [2, -1, -1], [-5, -2, 0]], "nearest_image_Å": 12.3, "means_over_directions_in_r²SCAN": {"optical_permittivity": 6.64, "static_permittivity": 10.0, "mean_longitudinal_optical_phonon_meV": 121}, "masses_of_one_band_and_valley_in_HSE06": {"electron": {"density_of_states": 0.35, "harmonic_mean": 0.34}, "hole": {"density_of_states": 1.6, "harmonic_mean": 0.68}}}, "run_times": ["HSE06 relaxation and search for lower electronic states in our DFT code, 3 runs (160 atoms): 28 to 48 s each on one H100.", "HSE06 in our DFT code: both charges' relaxations, the points of both curves, and the searches for lower electronic states, 3 runs (96 to 320 atoms): 94 to 427 s each on one H100.", "HSE06 relaxation of the perfect supercell, and band edges in the primitive cell, in our DFT code (160 atoms): 17 s on one H200.", "HSE06 electron–phonon couplings with the band edges in our DFT code, 2 runs (160 to 320 atoms): 205 to 398 s each on one H100.", "DD-r²SCAN in our DFT code: both charges' relaxations, the points of both curves, and the searches for lower electronic states (160 atoms): 358 s on one H100.", "DD-r²SCAN relaxation of the perfect supercell, and band edges in the primitive cell, in our DFT code (160 atoms): 22 s on one H200.", "HISS in our DFT code: both charges' relaxations, the points of both curves, and the searches for lower electronic states (160 atoms): 374 s on one H100.", "HISS relaxation of the perfect supercell, and band edges in the primitive cell, in our DFT code (160 atoms): 24 s on one H200.", "r²SCAN in our DFT code: both charges' relaxations, the points of both curves, and the searches for lower electronic states (160 atoms): 1,839 s on 32 vCPUs (Intel Xeon 6975P-C).", "r²SCAN relaxation of the perfect supercell, and band edges in the primitive cell, in our DFT code (160 atoms): 27 s on 32 vCPUs (AMD EPYC).", "HSE06 relaxation of the perfect supercell, and band edges in the primitive cell, in our DFT code, 2 runs (96 to 320 atoms): 19 to 26 s each on one H100.", "two points in the RPA on HSE06's orbitals in our DFT code, in the small cell, 2 runs (96 atoms): 146 to 241 s each on one H100."]}